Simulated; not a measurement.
{"material": "amorphous Ta₆₄Si₃₀Te₆ oxide", "family": "optical oxide films and glasses", "design": {"base": "Ta", "second": "Si", "second_percent": 30, "third": "Te", "third_percent": 6, "fourth": null, "fourth_percent": 0}, "nominal_atomic_percent": {"O": 69.88, "Si": 9.04, "Ta": 19.28, "Te": 1.81}, "method": "One cell of this glass, which learned potentials quenched from the melt and DFT then relaxed. One cell's values scatter about the glass's. Springs kept the hot anions from pairing. So fast a quench leaves more disorder than a real glass has, and the composition may really crystallise or unmix. VASP then calculated the cells in r²SCAN+rVV10 at one k-point, without spin. A cell counts as relaxed if no force is over 0.15 eV/Å. A learned potential proposes how the ions follow a strain or a field, and directions in which it slides are pinned. That can leave one cell's modulus a fifth too high. The moduli are Voigt's averages, an upper bound. Neighbours are counted within 1.32 times the cation's usual distance to its three nearest anions, and their means are over the cations. The mean bond length averages each kind of bond's median. The formation energy is from the elements' crystals and molecules, whose runs had their own cutoff and k-meshes, with no correction. The electrons' responses are plain r²SCAN's. The spectrum is of independent electrons on a finer mesh, with the empty bands raised by HSE06's shift. Tauc's line is fitted where α is 30,000 to 200,000 per cm, and no gap is given where it ends well below the cells' lowest transitions. The index is at 633 nm, from ε∞ in a finite field, with that spectrum's dispersion.", "check_against_measurements": {"summary": "Against measurements on dense films and bulk glasses of oxides and oxynitrides, this method's mean error, and its root-mean-square error in a change, were: density 1% low and 5% (45 cases); Young's modulus 18% low and 21% (29 cases); index 1% high and 3% (34 cases); dielectric constant κ 3% low and 37% (76 cases); Tauc gap 13% low and 23% (31 cases, and 1 with no value). Over amorphous materials of all sorts, they were 1% high and 2% for 50 bond lengths, and 1% high and 13% for 53 coordination numbers. No formation energy or thermal conductivity was compared.", "properties": {"density": {"bar": "met", "least_change_taken_as_resolved": "12%"}, "Young's modulus": {"bar": "missed, with an error in a change of 21% (23% among films), against a bar of 11% and 64% for predicting no change", "least_change_taken_as_resolved": "26%"}, "refractive index": {"bar": "missed, with an error in a change of 4.1% among films, against a bar of 3.5% and 19% for predicting no change", "least_change_taken_as_resolved": "7%"}, "dielectric constant κ": {"bar": "missed, with an error in a change of 37% (45% among films), against a bar of 15% and 90% for predicting no change", "least_change_taken_as_resolved": "57%"}, "Tauc gap": {"bar": "missed, with an error in a change of 23%, against a bar of 9% and 39% for predicting no change", "least_change_taken_as_resolved": "26%"}, "mean bond length": {"bar": "missed, with an error in a change of 2.7% among films, against a bar of 2% and 22% for predicting no change", "least_change_taken_as_resolved": "4%"}, "mean coordination number": {"bar": "missed, with an error in a change of 13% (15% among films), against a bar of 10% and 69% for predicting no change", "least_change_taken_as_resolved": "17%"}}}, "atoms_in_the_cell": {"O": 72, "Si": 9, "Ta": 20, "Te": 2}, "density_g_per_cm3": 6.295, "youngs_modulus_gpa": 83.997, "mean_coordination": 5.129, "mean_bond_length_angstrom": 1.875, "formation_energy_ev_per_atom": -2.883, "static_dielectric_constant": 14.561, "refractive_index": 1.976, "tauc_gap_ev": 4.679, "bulk_modulus_gpa": 58.427, "shear_modulus_gpa": 33.322, "electronic_dielectric_constant": 3.759, "hse06_gap_between_levels_at_gamma_ev": 4.511, "failures": [], "structure_from_the_learned_potential": {"cubic_cell_side_angstrom": 11.303, "positions_angstrom": {"O": [[0.286, 10.414, 2.099], [5.847, 9.834, 9.4], [10.674, 5.839, 4.044], [10.405, 0.267, 11.211], [1.384, 6.906, 1.004], [0.681, 3.608, 4.907], [2.356, 7.912, 5.708], [0.903, 7.633, 8.385], [1.807, 0.373, 4.633], [9.074, 10.554, 3.714], [0.493, 9.46, 4.627], [2.548, 9.251, 1.014], [8.842, 9.912, 6.514], [4.137, 10.325, 5.706], [0.264, 2.83, 0.677], [4.274, 2.086, 0.161], [4.819, 6.946, 5.213], [8.304, 3.855, 8.957], [8.368, 1.191, 6.067], [5.267, 4.674, 3.986], [1.992, 4.624, 11.118], [6.097, 1.23, 9.739], [2.398, 2.392, 3.05], [8.38, 3.005, 0.218], [3.631, 3.141, 5.397], [10.389, 7.721, 6.502], [5.416, 6.419, 8.637], [5.702, 8.842, 2.994], [7.417, 7.856, 7.812], [3.968, 6.786, 10.821], [10.143, 5.898, 8.3], [9.257, 8.258, 10.656], [1.537, 2.5, 9.627], [4.063, 2.647, 8.936], [3.204, 8.769, 9.484], [8.142, 2.152, 2.96], [6.657, 3.899, 1.778], [3.973, 11.175, 2.647], [8.072, 10.399, 11.301], [4.981, 2.384, 2.832], [10.072, 1.811, 8.235], [6.157, 2.575, 5.305], [2.99, 9.046, 3.669], [5.394, 4.811, 6.609], [10.798, 0.392, 5.798], [7.952, 5.604, 10.921], [1.775, 10.017, 7.199], [5.087, 10.16, 0.573], [4.078, 0.133, 8.052], [6.861, 8.658, 5.334], [6.103, 3.772, 10.332], [7.616, 6.22, 6.007], [2.008, 0.798, 0.915], [6.373, 7.786, 11.012], [10.804, 10.258, 8.537], [10.969, 1.345, 3.026], [10.87, 4.097, 9.894], [1.923, 1.794, 6.883], [8.501, 10.977, 8.918], [2.05, 5.699, 4.138], [3.738, 7.178, 2.288], [6.627, 11.094, 4.09], [1.902, 11.223, 9.493], [4.894, 8.49, 7.511], [6.706, 1.152, 1.012], [8.891, 7.85, 4.192], [0.299, 9.207, 10.7], [7.899, 8.63, 1.896], [4.074, 4.594, 1.644], [8.954, 6.327, 1.955], [10.855, 7.979, 2.441], [0.679, 5.686, 6.432]], "Si": [[7.478, 2.496, 1.482], [5.119, 3.833, 5.385], [7.704, 4.087, 10.472], [0.889, 3.536, 10.656], [11.232, 6.744, 7.453], [5.141, 2.495, 10.118], [5.245, 3.961, 2.541], [0.641, 5.259, 4.867], [9.836, 6.949, 3.163]], "Ta": [[5.041, 7.973, 9.589], [7.385, 1.391, 4.544], [3.005, 5.949, 0.78], [8.073, 7.33, 0.455], [9.651, 0.204, 7.347], [5.991, 6.686, 6.77], [0.206, 1.029, 1.246], [0.769, 8.721, 1.165], [10.863, 10.952, 4.042], [2.023, 2.278, 4.959], [8.535, 8.059, 6.339], [9.659, 10.147, 10.165], [4.167, 9.347, 2.065], [1.523, 9.386, 8.982], [2.276, 9.859, 5.414], [6.419, 11.059, 10.898], [3.279, 7.158, 4.265], [3.574, 1.491, 1.858], [7.468, 9.282, 3.639], [2.652, 1.384, 8.548]], "Te": [[10.037, 3.893, 8.197], [5.371, 10.34, 7.215]]}}, "structure_relaxed_by_dft": {"cubic_cell_side_angstrom": 11.167, "positions_angstrom": {"O": [[0.429, 10.504, 2.376], [5.81, 9.749, 9.139], [10.685, 5.974, 4.003], [10.293, 0.431, 0.345], [1.463, 6.911, 1.309], [0.788, 3.726, 4.761], [2.597, 7.817, 5.503], [0.89, 7.532, 8.489], [1.662, 0.302, 4.635], [8.811, 10.541, 3.914], [0.368, 9.243, 4.685], [2.783, 9.142, 0.692], [8.464, 9.742, 6.836], [4.008, 10.23, 5.537], [0.268, 2.962, 0.747], [4.195, 1.939, 11.062], [4.836, 6.648, 5.155], [8.11, 3.939, 8.674], [8.245, 1.096, 6.077], [5.158, 4.575, 3.794], [1.783, 4.774, 10.826], [6.121, 1.251, 9.376], [2.143, 2.134, 2.78], [8.339, 2.989, 0.072], [3.642, 2.907, 5.121], [10.328, 7.805, 6.548], [5.174, 6.193, 8.436], [5.171, 8.651, 3.475], [7.278, 7.533, 7.906], [3.842, 6.753, 10.511], [10.016, 5.815, 8.056], [9.264, 8.118, 10.721], [1.478, 2.577, 9.474], [4.032, 2.707, 8.625], [3.228, 8.789, 9.3], [8.141, 2.0, 2.759], [6.597, 3.807, 1.687], [3.926, 10.936, 2.453], [8.084, 10.166, 0.404], [4.768, 2.324, 2.623], [9.776, 1.809, 8.314], [6.223, 2.439, 4.926], [2.527, 8.814, 3.185], [5.462, 4.513, 6.429], [10.643, 0.197, 6.073], [7.885, 5.552, 10.771], [1.657, 9.771, 7.158], [5.379, 9.982, 0.49], [3.951, 0.17, 7.838], [6.714, 8.422, 5.474], [6.004, 3.76, 10.15], [7.673, 6.053, 5.978], [1.907, 0.731, 0.709], [6.304, 7.667, 10.758], [10.574, 10.146, 8.731], [10.809, 1.472, 3.402], [10.562, 4.042, 9.74], [1.774, 1.894, 6.719], [8.318, 10.903, 9.297], [2.206, 5.749, 3.94], [4.0, 7.068, 2.011], [6.379, 10.901, 3.98], [1.836, 0.015, 9.321], [4.834, 8.369, 7.321], [6.639, 1.167, 0.776], [8.763, 7.85, 4.236], [0.43, 9.257, 10.933], [7.28, 8.324, 2.04], [3.981, 4.492, 1.411], [8.861, 6.316, 2.006], [10.637, 8.12, 2.399], [0.86, 5.813, 6.318]], "Si": [[7.455, 2.444, 1.335], [5.133, 3.631, 5.14], [7.606, 4.065, 10.233], [0.753, 3.58, 10.489], [0.015, 6.727, 7.396], [5.119, 2.456, 9.795], [5.134, 3.87, 2.343], [0.823, 5.37, 4.752], [9.738, 7.013, 3.177]], "Ta": [[5.007, 7.854, 9.323], [7.494, 1.163, 4.376], [2.939, 5.915, 0.651], [7.946, 7.212, 0.497], [9.393, 0.153, 7.499], [5.952, 6.41, 6.675], [0.324, 1.263, 1.578], [1.087, 8.784, 1.602], [10.7, 10.838, 4.228], [1.935, 2.225, 4.784], [8.437, 7.87, 6.459], [9.696, 10.059, 10.52], [4.305, 9.176, 1.78], [1.479, 9.319, 9.065], [2.174, 9.652, 5.405], [6.672, 10.942, 10.518], [3.521, 7.153, 3.984], [3.513, 1.34, 1.585], [7.135, 9.082, 3.752], [2.575, 1.473, 8.359]], "Te": [[9.86, 3.821, 7.999], [5.262, 10.245, 7.035]]}}, "run_times": ["melt and quench on the learned potential PET-MAD-S 1.6 (with VASP's single points, to correct its pressure), 6 runs (96 to 103 atoms): 5,785 to 8,170 s each on 4 vCPUs (Intel Xeon).", "r²SCAN+rVV10 relaxation in VASP, 6 runs (96 to 103 atoms): 540 to 1,707 s each on 16 vCPUs (AMD EPYC, Intel Xeon).", "r²SCAN response to a field in VASP, 4 runs (96 to 103 atoms): 1,344 to 3,962 s each on 16 vCPUs (AMD EPYC, Intel Xeon).", "r²SCAN+rVV10 force constants in VASP, 4 runs (96 to 103 atoms): 528 to 2,873 s each on 16 vCPUs (AMD EPYC, Intel Xeon).", "r²SCAN+rVV10 elastic constants in VASP, 6 runs (96 to 103 atoms): 804 to 1,997 s each on 16 vCPUs (AMD EPYC, Intel Xeon).", "HSE06 levels in VASP, 4 runs (96 to 103 atoms): 237 to 448 s each on 16 vCPUs (AMD EPYC).", "r²SCAN optical spectrum in VASP, 4 runs (96 to 103 atoms): 772 to 1,181 s each on 16 vCPUs (AMD EPYC, Intel Xeon).", "r²SCAN response to a field in VASP (again, by damped steps, as the Born charges had missed their sum rule) (96 atoms): 2,239 s on 16 vCPUs (Intel Xeon)."]}